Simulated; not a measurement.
{"formula": "HfTi2Pt9", "space_group": "P4/mmm", "property": "Bader charges", "method": {"name": "r²SCAN, with Bader's analysis of the density", "program": "our DFT code", "known_error": "In our tests on over 100 crystals, our DFT code's and VASP's mean charges of an element differed by 0.01 e in the median, and by about 0.3 e at most, in perchlorates, where our DFT code's match a calculation with all the electrons."}, "notes": ["Sites are numbered by element in the order of the structure's list, and are given only where an element's atoms differ by 0.05 e or more.", "A Bader charge is not an oxidation state: in a salt it's usually smaller, and in an alloy it also counts how the atoms share the space.", "Our own script averages the atoms' charges, and gives any maximum of the density on a bond between two like atoms of a non-metal or metalloid to those atoms.", "Electrons between the atoms, as in an electride, count as an atom's unless the density has a maximum there.", "The values leave out spin–orbit coupling."], "values": {"mean_charges_e": {"Hf": 2.0, "Ti": 1.7, "Pt": -0.6}, "charges_of_unlike_sites_e": {"Pt1": -0.69, "Pt2": -0.58, "Pt3": -0.56, "Pt4": -0.61}, "mean_basin_volumes_Å3": {"Hf": 11.3, "Ti": 8.9, "Pt": 17.3}}, "structure": {"cell": {"a": 3.951, "c": 11.851}, "sites": [["Hf", "1a", 0, 0, 0], ["Ti", "2g", 0, 0, 0.3359], ["Pt", "1c", 0.5, 0.5, 0], ["Pt", "2e", 0, 0.5, 0.5], ["Pt", "2h", 0.5, 0.5, 0.3358], ["Pt", "4i", 0, 0.5, 0.1718]], "relaxed_in": "r²SCAN", "starting_structure": "a calculated one from the Alexandria database"}, "ground_state": {"method": "r²SCAN", "program": "our DFT code", "energy_above_hull_meV_per_atom": 9, "magnetic_order": "none"}, "run_times": {"this_property": ["Our DFT code, r²SCAN single point with Bader charges (12 atoms, 486 k-points): 49 s on 4 vCPUs (Intel Xeon)."]}}